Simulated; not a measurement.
{"formula": "Ba2ZrTiS6", "space_group": "R-3m", "property": "Seebeck coefficient against doping and temperature", "of": {"carriers": "holes"}, "method": {"name": "Boltzmann equation at a constant relaxation time, on r²SCAN's bands with spin–orbit coupling", "program": "The DFT code and BoltzTraP2 26.3.1", "known_error": "In our tests on 18 doped crystals with gaps under 1 eV in r²SCAN, it missed 76 measured coefficients by 24 μV/K in the median, and nine in ten by under 100. Our checks add no k-points between the lines that a note describes, so a value can occasionally be off by several times what they show, above all where many bands cross near an edge, as in a supercell."}, "notes": ["The undoped values hang on the gap, and the coefficient above all on the assumption that electrons and holes have the same relaxation time.", "Each mass is that of one parabolic band with as many holes and the same conductivity or Seebeck coefficient. Those are of the holes alone, and count the undoped crystal's own among them.", "The values without an axis are for grains of all orientations side by side.", "While one sign of carrier conducts, the coefficient depends on how the relaxation time changes with energy, and not on its length. The second set of values has scattering in proportion to the density of states, which in doped crystals missed measurements by more, nearly always falling short, and sometimes had the wrong sign.", "Doping only moves the Fermi level in the static crystal's bands, which is crude at 10²¹ per cm³. Phonon drag and polarons are left out, and whether the crystal can be so doped or so heated isn't calculated."], "caution": "Some of these results are doubtful; see the notes after them.", "structure": {"cell": {"a": 6.932, "c": 35.149}, "sites": [["Ba", "6c", 0, 0, 0.1271], ["Ba", "6c", 0, 0, 0.2918], ["Zr", "6c", 0, 0, 0.4128], ["Ti", "3a", 0, 0, 0], ["Ti", "3b", 0, 0, 0.5], ["S", "18h", 0.1618, 0.8382, 0.0397], ["S", "18h", 0.1646, 0.8354, 0.459]], "relaxed_in": "r²SCAN", "starting_structure": "a calculated one from the Alexandria database"}, "values": {"net_doping_per_cm3": [1e+18, 1e+19, 1e+20, 1e+21], "seebeck_coefficient_microvolt_per_K": {"300 K": [287, 267, 116, 78], "600 K": [-62, 133, 235, 124], "900 K": [-50, -7, 233, 156]}, "seebeck_coefficient_with_scattering_by_density_of_states_microvolt_per_K": {"300 K": [-40, 199, 37, 29], "600 K": [-174, -136, 85, 46], "900 K": [-127, -129, -44, 60]}, "seebeck_coefficient_by_axis_microvolt_per_K": {"a": {"300 K": [327, 270, 118, 73], "600 K": [-1, 187, 231, 119], "900 K": [0, 47, 249, 153]}, "c": {"300 K": [135, 251, 103, 96], "600 K": [-185, -28, 252, 140], "900 K": [-144, -117, 177, 164]}}, "conductivity_over_relaxation_time_1e18_per_ohm_m_s": {"300 K": [0.047, 0.36, 3.0, 21], "600 K": [0.53, 0.52, 2.5, 20], "900 K": [1.7, 1.7, 2.6, 19]}, "conductivity_over_relaxation_time_by_axis_1e18_per_ohm_m_s": {"a": {"300 K": [0.056, 0.44, 3.9, 25], "600 K": [0.53, 0.59, 3.2, 24], "900 K": [1.7, 1.7, 3.1, 22]}, "c": {"300 K": [0.029, 0.18, 1.3, 14], "600 K": [0.53, 0.39, 1.3, 13], "900 K": [1.8, 1.6, 1.7, 12]}}, "undoped_seebeck_coefficient_microvolt_per_K": {"300 K": -148, "600 K": -83, "900 K": -55}, "undoped_seebeck_coefficient_with_scattering_by_density_of_states_microvolt_per_K": {"300 K": -298, "600 K": -174, "900 K": -126}, "undoped_seebeck_coefficient_by_axis_microvolt_per_K": {"a": {"300 K": -82, "600 K": -24, "900 K": -5}, "c": {"300 K": -285, "600 K": -195, "900 K": -146}}, "undoped_conductivity_over_relaxation_time_1e18_per_ohm_m_s": {"300 K": 0.039, "600 K": 0.54, "900 K": 1.7}, "undoped_conductivity_over_relaxation_time_by_axis_1e18_per_ohm_m_s": {"a": {"300 K": 0.04, "600 K": 0.54, "900 K": 1.7}, "c": {"300 K": 0.038, "600 K": 0.56, "900 K": 1.8}}, "undoped_carriers_of_each_sign_per_cm3": {"300 K": 3e+17, "600 K": 5.5e+18, "900 K": 2.3e+19}, "fermi_level_below_the_valence_band_top_eV": {"300 K": [-0.07, -0.01, 0.08, 0.24], "600 K": [-0.13, -0.09, 0.03, 0.22], "900 K": [-0.16, -0.14, -0.04, 0.19]}, "conductivity_mass_in_electron_masses": {"300 K": [0.78, 0.79, 0.94, 1.3], "600 K": [1.0, 1.0, 1.1, 1.4], "900 K": [1.3, 1.3, 1.3, 1.5]}, "seebeck_mass_in_electron_masses": {"300 K": [0.78, 0.79, 0.93, 2.7], "600 K": [1.2, 1.3, 1.5, 2.3], "900 K": [1.7, 1.7, 1.8, 2.2]}, "highest_power_factor_over_relaxation_time_1e10_W_per_m_K2_s": {"300 K": 13, "600 K": 31, "900 K": 46}, "doping_at_that_power_factor_per_cm3": {"300 K": 1e+21, "600 K": 1e+21, "900 K": 1e+21}, "seebeck_coefficient_at_that_power_factor_microvolt_per_K": {"300 K": 78, "600 K": 124, "900 K": 156}, "with_a_coefficient_of_at_least_100_microvolt_per_K": {"highest_power_factor_over_relaxation_time_1e10_W_per_m_K2_s": {"300 K": 4.9}, "doping_at_that_power_factor_per_cm3": {"300 K": 2e+20}, "seebeck_coefficient_at_that_power_factor_microvolt_per_K": {"300 K": 100}}, "gap_of_these_bands_eV": 0.17}, "ground_state": {"method": "r²SCAN", "program": "dft", "energy_above_hull_meV_per_atom": 41, "magnetic_order": "none"}, "notes_on_the_results": {"notes": ["The undoped crystal's own electrons and holes change the coefficient by 10 μV/K or more up to 10¹⁸ per cm³ at 300 K, up to 10¹⁹ at 600 K and up to 10²⁰ at 900 K, and the second set's often at heavier doping and lower temperature too. Those values, of which some even have their sign reversed, hang on the gap, and on giving electrons and holes the same relaxation time. r²SCAN usually makes a gap too narrow. HSE06 gives these bands a gap of 0.64 eV.", "The bands have a gap of 0.17 eV, against a gap of 0.17 eV without spin–orbit coupling.", "Within 0.3 eV of their top, the valence bands have maxima at Γ (one valley), at the zone-boundary point k = (0, 0, 1.5) (one valley, 0.16 eV lower) and at the zone-boundary point k = (0, 0, 1.5) (one valley, 0.20 eV lower). Here k is in the reciprocal axes of the conventional cell. Valleys with a barrier of under 15 meV between them count as one. Where two bands cross, the interpolation can make the crossing look like a valley.", "The sums count the calculated bands' states within 1.2 eV of the band edges, with BoltzTraP2's limit on the Fermi function's argument (fd._FD_XMAX) set to 60. For the second set, our script finds the mean squared velocity at each energy in bins of 0.005 meV, on up to eight randomly shifted k-meshes.", "BoltzTraP2 interpolated the bands from 194 k-points that symmetry leaves distinct, and misses further points near the edges by about 1 meV. The crystal's lattice planes lie up to 11.7 Å apart, so each k-point near a band edge was put on a line of 12 across the zone, at right angles to those planes. As a check, the sums were repeated with lines of half as many, and with a Fourier series that is smoother from one line to the next, and on a coarser mesh of the interpolated bands, each time with other random shifts. That changes the given tables of Seebeck coefficients and conductivities by 3% or less, with a coefficient's size taken as at least 86 μV/K and at most 500.", "The highest power factor is sought among the dopings of 10¹⁷ to 10²¹ per cm³ that give the coefficient the carriers' own sign, and leave the Fermi level within 0.5 eV of the gap. At 300, 600 and 900 K it is still rising at one of those limits. At 300 K its coefficient is under 100 μV/K in size, so the carriers' own conduction of heat would leave a poor thermoelectric.", "The remaining notes are on the crystal's structure and ground state.", "In r²SCAN, a gap as narrow as this crystal's is often half the real one, or less."]}, "run_times": {"this_property": ["r²SCAN+SOC single point with band energies, 3 runs (20 atoms, 49 k-points): from 31 s (bands at 16 k-points) to 1.7 min (bands at 71 k-points) on 16 vCPUs (Intel Xeon), summing to 2.8 min.", "r²SCAN+SOC single point with band energies (20 atoms, 49 k-points, bands at 121 k-points): 8.0 min on 16 vCPUs (Intel Xeon).", "BoltzTraP2, band interpolation and Boltzmann transport, 4 runs (20 atoms, 16 bands): from 12 s to 51 s (both of those: 194 irreducible k-points) on 4 vCPUs (Intel Xeon), summing to 90 s.", "BoltzTraP2, band interpolation and search for valleys (20 atoms, 16 bands, 79 irreducible k-points): 2 s on 4 vCPUs (AMD EPYC).", "Together these used 3.0 vCPU-hours."]}}